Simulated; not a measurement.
{"formula": "C6H15N3OP2", "space_group": "P-3", "property": "Bader charges", "method": {"name": "r²SCAN+rVV10, with Bader's analysis of the density", "program": "our DFT code", "known_error": "In our tests on over 100 crystals, our DFT code's and VASP's mean charges of an element differed by 0.01 e in the median, and by about 0.3 e at most, in perchlorates, where our DFT code's match a calculation with all the electrons."}, "notes": ["Sites are numbered by element in the order of the structure's list, and are given only where an element's atoms differ by 0.05 e or more.", "A Bader charge is not an oxidation state: in a salt it's usually smaller, and in an alloy it also counts how the atoms share the space.", "Our own script averages the atoms' charges, and gives any maximum of the density on a bond between two like atoms of a non-metal or metalloid to those atoms.", "The remaining notes are on the crystal's structure and ground state.", "In a crystal of molecules, the gap in r²SCAN+rVV10 was typically 35 to 45% narrower than by G₀W₀ in our tests."], "structure": {"cell": {"a": 7.188, "c": 10.437}, "sites": [["C", "6g", 0.0369, 0.327, 0.1604], ["C", "6g", 0.2068, 0.8022, 0.6528], ["H", "6g", 0.0381, 0.356, 0.0576], ["H", "6g", 0.0489, 0.739, 0.6074], ["H", "6g", 0.0244, 0.3266, 0.6337], ["H", "6g", 0.0897, 0.2099, 0.1749], ["H", "6g", 0.1539, 0.4778, 0.2065], ["P", "2d", "1/3", "2/3", 0.5752], ["P", "2d", "1/3", "2/3", 0.8651], ["O", "2d", "1/3", "2/3", 0.432], ["N", "6g", 0.1801, 0.7546, 0.7905]], "relaxed_in": "r²SCAN+rVV10", "starting_structure": "a measured one from the Crystallography Open Database"}, "values": {"mean_charges_e": {"C": 0.0, "H": 0.04, "P": 2.65, "O": -1.53, "N": -1.47}, "charges_of_unlike_sites_e": {"C1": 0.33, "C2": -0.32, "P1": 3.12, "P2": 2.18}, "mean_basin_volumes_Å3": {"C": 9.6, "H": 6.4, "P": 9.9, "O": 20.2, "N": 11.9}}, "ground_state": {"method": "r²SCAN+rVV10", "program": "our DFT code", "energy_above_hull_meV_per_atom": 193, "magnetic_order": "none"}, "notes_on_the_results": {"notes": ["The remaining notes are on the crystal's structure and ground state.", "Its volume ends 7% smaller than in the measured structure from which it began. The calculation leaves out thermal and zero-point expansion."]}, "run_times": {"this_property": ["Our DFT code, r²SCAN+rVV10 single point with Bader charges (54 atoms, 81 k-points): 25 s on 16 vCPUs (AMD EPYC)."]}}